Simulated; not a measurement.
{"formula": "SrCa6", "space_group": "R-3", "property": "magnetic moments under pressure", "method": {"name": "r²SCAN, from cells of slightly less and more volume with the shape and atoms relaxed, at 0 K", "program": "dft", "known_error": "In our tests of r²SCAN on three strongly magnetic metals, the net moment's fall with pressure was within 12% of the measured one in two of them, but three times too small in YFe₂, and in 29 crystals whose d ln m/d ln V was 1 or more, another meta-GGA found no magnetic order in half, and typically differed by a factor of two in the rest."}, "caution": "Some of these results are doubtful; see the notes after them.", "structure": {"cell": {"a": 16.747, "c": 3.876}, "sites": [["Sr", "3a", 0, 0, 0], ["Ca", "18f", 0.0499, 0.2419, 0.6525]], "relaxed_in": "r²SCAN", "starting_structure": "a calculated one from the Alexandria database"}, "values": {"hydrostatic_bulk_modulus_GPa": 15.8}, "ground_state": {"method": "r²SCAN", "program": "dft", "energy_above_hull_meV_per_atom": 26, "magnetic_order": "ferromagnetic", "kind_of_order_is_decided_in_this_method": false}, "notes_on_the_results": {"notes": ["With 2% less and more volume (steps of 0.02 in ln V), and the shape and atoms relaxed, in the same magnetic order, the pressure changes by +0.33 and −0.31 GPa, which is a bulk modulus of 15.8 GPa. Each 1% of volume changes a by 0.33% and c by 0.35%.", "The integral of the spin density's size, which is 0.25 μB per atom, changes by +7.53% when squeezed and by −11.92% when stretched, so d ln m/d ln V is −4.86. The net moment changes by +0.008 and −0.019 μB per formula unit.", "Its elastic constants didn't settle whether the structure is mechanically stable, and these results are for it with its symmetry kept.", "The remaining notes are on the crystal's structure and ground state.", "The magnetic order is undecided, since no order with opposed spins was tried. DFT often gives a metal weak moments that the real one lacks, so this one's may not be real."]}, "run_times": {"this_property": ["r²SCAN relaxation in a fixed cell, 7 runs (7 atoms, 270 k-points, spin-polarised): from 28 s (1 step) to 75 s (3 steps) on 16 vCPUs, summing to 4.8 min."]}}